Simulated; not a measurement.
{"formula": "NbNiZn", "space_group": "P6_3/mmc", "property": "electric field gradients and quadrupole couplings", "method": {"name": "r²SCAN", "program": "our DFT code", "known_error": "In our tests on 74 crystals, 83 quadrupole couplings of various elements lay typically 10% from the measured ones, and within 25% four times in five, though small ones can be far off."}, "notes": ["The gradients are for atoms at rest. Vzz is the tensor's principal value of largest size. A coupling is the size of eQVzz/h, for the isotope's tabulated quadrupole moment Q (Stone, IAEA, INDC(NDS)-0833, 2021).", "The gradient at Ni is less sure than the known error says. In our repeats of gradients over 0.3 × 10²¹ V/m² that passed our other checks, our DFT code's and VASP's sizes differed by over a quarter at 17 of 48 sites of Ni and 12 of 44 of Ir, against 4% of all others."], "caution": "Some of these results are doubtful; see the notes after them.", "values": {"sites": {"Nb": {"Vzz_1e21_V_per_m2": 4.12, "asymmetry": 0.0, "Vzz_axis": "along c (towards a neighbouring Nb)", "isotope": "93Nb", "quadrupole_coupling_size_MHz": 31.9, "highest_NQR_line_MHz": 5.32}, "Ni": {"Vzz_1e21_V_per_m2": 1.6, "asymmetry": 0.0, "isotope": "61Ni", "quadrupole_coupling_size_MHz": 6.28, "highest_NQR_line_MHz": 3.14}, "Zn": {"Vzz_1e21_V_per_m2": 3.16, "asymmetry": 0.0, "isotope": "67Zn", "quadrupole_coupling_size_MHz": 9.33, "highest_NQR_line_MHz": 2.8}}}, "structure": {"cell": {"a": 4.276, "c": 5.187}, "sites": [["Nb", "2a", 0, 0, 0], ["Ni", "2c", "1/3", "2/3", 0.25], ["Zn", "2d", "1/3", "2/3", 0.75]], "relaxed_in": "r²SCAN", "starting_structure": "a calculated one from the Alexandria database"}, "ground_state": {"method": "r²SCAN", "program": "our DFT code", "energy_above_hull_meV_per_atom": 23, "magnetic_order": "none"}, "notes_on_the_results": {"notes": ["At Nb, a coarser mesh of k-points changes the gradient by 14%.", "By Löwdin's projections, Nb's d orbitals hold 4.74 electrons, and dxy + dx²−y² − (dxz + dyz)/2 − dz² is −0.35, with z along the axis of Vzz. These counts move charge from anions to cations, so they compare only between sites with like neighbours, and to about 0.03 electron. A positive imbalance makes Vzz more positive, but uneven p orbitals, which aren't counted, often outweigh it.", "At Ni and Zn, a coarser mesh of k-points may change the gradient by up to a quarter, or by 0.04 × 10²¹ V/m² where it is small."]}, "run_times": {"this_property": ["Our DFT code, r²SCAN single point with electric field gradients, 2 runs (6 atoms): 19 s (2,700 k-points) and 33 s (5,776 k-points) on 4 vCPUs (AMD EPYC).", "Our DFT code, r²SCAN single point (6 atoms, 1,440 k-points): 15 s on 4 vCPUs (AMD EPYC).", "Together these used 4.5 vCPU-minutes."]}}